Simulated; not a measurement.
{"property": "hyperfine couplings of a paramagnetic defect, as ESR and ENDOR would see them", "host": "4H-SiC", "formula": "SiC", "defect": "an interstitial H next to an interstitial H", "symbol": "H_i–H_i", "charge": -1, "spin_S": "1/2", "method": "Every coupling is calculated by DFT, and not measured, in the plane-wave PAW program VASP 6.6.1 (a patched build), with the tensors as in Szász, Hornos, Marsman and Gali (Phys. Rev. B 88, 075202). Each is under its method's name: the screened hybrid HSE06; DD-PBE0, an unscreened hybrid with a share of 1/ε∞ = 0.151 of exact exchange (with ε∞ from r²SCAN in our DFT code); the meta-GGA r²SCAN; or the GGA PBEsol. With less exact exchange a trapped carrier tends to spread further. The cell has 160 sites, on r²SCAN's lattice from our DFT code, with the Γ point alone, a cutoff of 400 eV and the PAW files C, H and Si_GW. The starting structure and the spin came from an earlier search over sites, shapes and spins, in r²SCAN and HSE06 in our DFT code. HSE06 relaxed it at that spin, aiming at forces under 0.05 eV/Å. Each method was then made self-consistent at that one structure and spin, from HSE06's orbitals. To show the one k-point's error, which is probably smaller in the hybrids, PBEsol was also run on a 2×2×2 Monkhorst–Pack mesh. The contact term includes VASP's perturbative term for the core's polarisation at C, which VASP finds with a GGA's potential in every method. It leaves out the frozen core's polarisation at Si. The calculation is scalar-relativistic, with no spin–orbit coupling, and so has no g shift and no orbital term. It has no vibrations either. Nuclear spins, moments and abundances are from EasySpin's table, after Stone (IAEA INDC(NDS)-0658 and 0650).", "lab_check": "For nuclei other than transition-metal guests' own, the method passed its check against 73 measured couplings of 45 centres: HSE06's median error in a coupling's size was 7%, with 65 within 30%. DD-PBE0's was 7%, r²SCAN's 10% and PBEsol's 19%. HSE06's median error in 16 measured quadrupole couplings' sizes was 8%, and 58 of 71 centres had the point group of their source's model. Signs weren't checked, and many of the measured values were read from abstracts or from others' tables. Another 8 measured centres have no finished calculation.", "known_error": "In tests in HSE06 on a few centres, the largest coupling of the atom with the most spin changed by up to 7% in a cell twice as large (5 centres, in SiC, AlN, Si₃N₄ and HfO₂), by up to 3% with a higher cutoff and finer grids (9 centres), and by under 1% when relaxed further (10). In the first two of those tests, weaker couplings changed by up to 11% and 6%. All of those were at the Γ point. For five more centres in smaller cells of InGaZnO₄, In₂O₃ and ZnO, three of them at a mean-value point, the higher cutoff and finer grids changed none by over 4%. In narrower gaps the spin reaches further, and the errors are larger: for Se⁺ in Si, in PBEsol, 512 sites on a mesh changed the nearest Si's coupling by about 20%, and a weaker one by over a factor of two. Each PAW file was tested on a few small radicals or free ions, against all-electron X2C in PySCF in the same functional, with the coupling's operator by our own code. Each isotope below has VASP's error in a for the worst test with s-like spin, and for the worst with pure p or d spin, whose a comes from polarisation alone, where there was such a test. Those errors are percentages of the all-electron HSE06 value, and a positive one lies on the side away from zero. With p or d spin, much of r²SCAN's and PBEsol's difference from HSE06 in a is this error in the core's treatment, so b and the atoms' spins compare the functionals more fairly. The field gradients weren't tested in that way. Quadrupole couplings of B, Zn, Ga, Ge and In may be somewhat off. Searching 61 defects again, with three times the random moves, found a lower state at 7 of their 183 stable charges (4%).", "definitions": "Couplings are for H = S·A·I, with the state's whole spin S, and include the sign of the isotope's magnetic moment. The isotropic part a is the contact term. The axial part b is half of the dipolar principal value of largest size, so an axial tensor has a + 2b along its axis and a − b across it. At g = 2, 28.0 MHz splits a line by 1 mT. Vzz is the electric field gradient's principal value of largest size, and η is |Vxx − Vyy|/|Vzz|. In the methods other than HSE06, b and Vzz are from the principal values whose axes lie nearest to HSE06's. An atom's spin is the net spin, in electrons, of all the space that is nearer to it than to any other atom, so a vacancy's is shared among its neighbours. The parts by angular momentum are those within its PAW sphere, which misses much of a diffuse orbital and can take in some of a neighbour's. Places are in Å from the defect's middle. They and the axes are in the Cartesian frame of the primitive cell below. A small v is a vacancy.", "notes": ["In the search this charge was never the lowest, at any Fermi level in the gap, so it would be seen only out of equilibrium, as after light or irradiation."], "structure_in_HSE06": {"in_words": "One H lies between the sites, with 4 Si at 1.79 to 1.83 Å. One H lies between the sites, with 3 Si at 1.90 to 1.97 Å and 3 C at 2.00 to 2.12 Å. Those two atoms are 3.81 Å apart.", "atoms_as_element_x_y_z_spin": ["H -0.75 1.31 1.17 0.01", "H 0.75 -1.31 -1.17 0.46", "Si 0.72 0.48 0.57 0.00", "Si -2.23 0.48 0.56 0.03", "Si -0.75 1.32 2.97 0.00", "Si -0.75 3.04 0.55 0.00", "Si -0.74 -0.47 -2.01 0.02", "Si 2.31 -0.46 -1.98 0.01", "Si 0.79 -3.10 -1.99 0.01", "C -0.75 -0.50 -0.12 0.06", "C 2.32 -0.44 -0.08 0.04", "C 0.79 -3.13 -0.09 0.03", "C 0.83 0.41 2.46 0.00", "C -2.33 0.41 2.45 0.00", "C -0.75 3.14 2.45 0.00", "C -2.32 2.23 -0.13 0.00", "C 0.82 2.23 -0.13 0.01", "C 0.79 0.46 -2.65 0.03", "C -0.77 -2.25 -2.65 0.03", "C 2.34 -2.24 -2.63 0.03", "Si -0.75 -2.24 0.53 0.01", "Si 2.33 -2.22 0.53 0.00"]}, "spin_on_all_atoms_by_element": {"HSE06": {"C": 0.35, "H": 0.47, "Si": 0.18}, "DD-PBE0": {"C": 0.36, "H": 0.45, "Si": 0.19}, "r²SCAN": {"C": 0.36, "H": 0.45, "Si": 0.18}, "PBEsol": {"C": 0.38, "H": 0.4, "Si": 0.22}, "PBEsol on the mesh": {"C": 0.39, "H": 0.4, "Si": 0.21}}, "isotopes": {"¹H": {"I": "1/2", "γ/2π_MHz/T": 42.577, "natural_abundance_percent": 99.9885, "tests_on_radicals": {"with s-like spin": {"all_electron_a_in_HSE06_MHz": 1440, "VASP's_error_percent": {"HSE06": 0, "r²SCAN": 1, "PBEsol": 0}}}}, "²⁹Si": {"I": "1/2", "γ/2π_MHz/T": -8.465, "natural_abundance_percent": 4.6832, "tests_on_radicals": {"with s-like spin": {"all_electron_a_in_HSE06_MHz": -416, "VASP's_error_percent": {"HSE06": 1, "r²SCAN": -5, "PBEsol": 2}}, "with pure p spin": {"all_electron_a_in_HSE06_MHz": -145, "VASP's_error_percent": {"HSE06": 3, "r²SCAN": -15, "PBEsol": 8}}, "VASP's_error_in_b_in_HSE06_percent": -1}}, "¹³C": {"I": "1/2", "γ/2π_MHz/T": 10.708, "natural_abundance_percent": 1.07, "tests_on_radicals": {"with s-like spin": {"all_electron_a_in_HSE06_MHz": 288, "VASP's_error_percent": {"HSE06": 1, "r²SCAN": 9, "PBEsol": 5}}, "with pure p spin": {"all_electron_a_in_HSE06_MHz": 83.2, "VASP's_error_percent": {"HSE06": 5, "r²SCAN": 40, "PBEsol": 19}}, "VASP's_error_in_b_in_HSE06_percent": 3}}}, "about_the_shells": "No symmetry was imposed on the runs. The approximate point group has those of the crystal's operations that keep the nearby atoms within 0.07 Å (0.2 Å in a flexible network, if its bonds match), and the main spins and their couplings within 15%, in HSE06 or on a mesh if one was run. Spins and tensors are averaged over it, since the supercell and its k-point often have less symmetry than the defect. Where they split like nuclei by more than that, the group found is too low. A shell is the nuclei of one element that lie about as far from the defect's middle and whose principal values match within about 5% of the largest, by symmetry or by chance. Its values are their mean, and its place, neighbours and axis are those of one of them. Only the defect's own atoms, those with the most spin and the most strongly coupled are given, and none that lies nearly as close to the defect's image in the next cell. The values are for one frozen structure, whose spin can be gathered on fewer atoms than ESR finds. A real centre that hops or tunnels between like distortions shows their average, and one on another of the host's sites may differ.", "approximate_point_group": "C1", "shells": [{"nucleus": "¹H", "count": 1, "role": "the defect's own and the one with the most spin in HSE06", "place_Å": "0.75 -1.31 -1.17", "neighbours": "3 Si at 1.90 to 1.97 Å and 3 C at 2.00 to 2.12 Å", "spin_on_each_atom": {"HSE06": 0.462, "DD-PBE0": 0.44, "r²SCAN": 0.441, "PBEsol": 0.383, "PBEsol on the mesh": 0.386}, "spin_in_its_sphere_in_HSE06": {"s": 0.262, "p": 0.002}, "isotropic_a_MHz": {"HSE06": 1004, "DD-PBE0": 955, "r²SCAN": 995, "PBEsol": 802, "PBEsol on the mesh": 812}, "axial_b_MHz": {"HSE06": -0.76, "DD-PBE0": -0.74, "r²SCAN": -0.98, "PBEsol": -0.58, "PBEsol on the mesh": -0.48}, "principal_values_in_HSE06_MHz": [1006, 1004, 1003]}, {"nucleus": "¹H", "count": 1, "role": "the defect's own", "place_Å": "-0.75 1.31 1.17", "from_the_nearest_atom_with_the_most_spin_Å": 3.81, "neighbours": "4 Si at 1.79 to 1.83 Å", "spin_on_each_atom": {"HSE06": 0.009, "DD-PBE0": 0.011, "r²SCAN": 0.012, "PBEsol": 0.02, "PBEsol on the mesh": 0.017}, "spin_in_its_sphere_in_HSE06": {"s": 0.005}, "isotropic_a_MHz": {"HSE06": 18.1, "DD-PBE0": 23.6, "r²SCAN": 25.9, "PBEsol": 41.4, "PBEsol on the mesh": 35.0}, "axial_b_MHz": {"HSE06": 1.11, "DD-PBE0": 1.08, "r²SCAN": 1.07, "PBEsol": 0.99, "PBEsol on the mesh": 0.97}, "principal_values_in_HSE06_MHz": [20.3, 17.2, 16.7], "axis_of_b_in_HSE06": "-0.25 0.72 0.65"}, {"nucleus": "²⁹Si", "count": 1, "place_Å": "-2.23 0.48 0.56", "from_the_nearest_atom_with_the_most_spin_Å": 3.88, "neighbours": "1 H at 1.81 Å and 4 C at 1.89 to 1.94 Å", "spin_on_each_atom": {"HSE06": 0.026, "DD-PBE0": 0.026, "r²SCAN": 0.028, "PBEsol": 0.026, "PBEsol on the mesh": 0.025}, "spin_in_its_sphere_in_HSE06": {"s": 0.007, "p": 0.013, "d": 0.002}, "isotropic_a_MHz": {"HSE06": -63.8, "DD-PBE0": -65.5, "r²SCAN": -69.8, "PBEsol": -70.2, "PBEsol on the mesh": -60.5}, "axial_b_MHz": {"HSE06": -4.53, "DD-PBE0": -4.44, "r²SCAN": -4.64, "PBEsol": -3.96, "PBEsol on the mesh": -4.07}, "principal_values_in_HSE06_MHz": [-72.9, -59.7, -58.9], "axis_of_b_in_HSE06": "0.77 -0.54 -0.35"}, {"nucleus": "²⁹Si", "count": 1, "place_Å": "-0.74 -0.47 -2.01", "from_the_nearest_atom_with_the_most_spin_Å": 1.9, "neighbours": "4 C at 1.89 to 1.90 Å and 1 H at 1.90 Å", "spin_on_each_atom": {"HSE06": 0.017, "DD-PBE0": 0.018, "r²SCAN": 0.016, "PBEsol": 0.021, "PBEsol on the mesh": 0.021}, "spin_in_its_sphere_in_HSE06": {"s": 0.005, "p": -0.004, "d": 0.014}, "isotropic_a_MHz": {"HSE06": -43.1, "DD-PBE0": -46.0, "r²SCAN": -46.2, "PBEsol": -51.1, "PBEsol on the mesh": -45.9}, "axial_b_MHz": {"HSE06": 1.01, "DD-PBE0": 0.85, "r²SCAN": 1.41, "PBEsol": 0.42, "PBEsol on the mesh": 0.34}, "principal_values_in_HSE06_MHz": [-44.8, -43.5, -41.1], "axis_of_b_in_HSE06": "0.71 -0.34 0.61"}, {"nucleus": "¹³C", "count": 1, "place_Å": "-0.75 -0.50 -0.12", "from_the_nearest_atom_with_the_most_spin_Å": 2.0, "neighbours": "4 Si at 1.86 to 1.90 Å and 1 H at 2.00 Å", "spin_on_each_atom": {"HSE06": 0.056, "DD-PBE0": 0.057, "r²SCAN": 0.059, "PBEsol": 0.059, "PBEsol on the mesh": 0.059}, "spin_in_its_sphere_in_HSE06": {"s": 0.004, "p": 0.028}, "isotropic_a_MHz": {"HSE06": 23.2, "DD-PBE0": 21.1, "r²SCAN": 26.9, "PBEsol": 16.9, "PBEsol on the mesh": 15.1}, "core's_part_of_a_in_HSE06_MHz": -5.41, "axial_b_MHz": {"HSE06": 6.08, "DD-PBE0": 6.21, "r²SCAN": 6.61, "PBEsol": 6.18, "PBEsol on the mesh": 6.34}, "principal_values_in_HSE06_MHz": [35.4, 17.2, 17.1], "axis_of_b_in_HSE06": "-0.52 0.39 0.76"}, {"nucleus": "²⁹Si", "count": 1, "place_Å": "3.86 0.44 0.53", "from_the_nearest_atom_with_the_most_spin_Å": 3.95, "neighbours": "4 C at 1.88 to 1.89 Å", "spin_on_each_atom": {"HSE06": 0.017, "DD-PBE0": 0.017, "r²SCAN": 0.018, "PBEsol": 0.017, "PBEsol on the mesh": 0.017}, "spin_in_its_sphere_in_HSE06": {"s": 0.003, "p": 0.01, "d": 0.001}, "isotropic_a_MHz": {"HSE06": -26.8, "DD-PBE0": -26.7, "r²SCAN": -29.7, "PBEsol": -26.9, "PBEsol on the mesh": -29.0}, "axial_b_MHz": {"HSE06": -3.53, "DD-PBE0": -3.53, "r²SCAN": -3.61, "PBEsol": -3.41, "PBEsol on the mesh": -3.27}, "principal_values_in_HSE06_MHz": [-33.9, -23.4, -23.1], "axis_of_b_in_HSE06": "0.82 0.47 0.34"}, {"nucleus": "¹³C", "count": 1, "place_Å": "2.32 -0.44 -0.08", "from_the_nearest_atom_with_the_most_spin_Å": 2.1, "neighbours": "4 Si at 1.88 to 1.95 Å and 1 H at 2.10 Å", "spin_on_each_atom": {"HSE06": 0.037, "DD-PBE0": 0.038, "r²SCAN": 0.038, "PBEsol": 0.037, "PBEsol on the mesh": 0.036}, "spin_in_its_sphere_in_HSE06": {"s": 0.004, "p": 0.018}, "isotropic_a_MHz": {"HSE06": 23.3, "DD-PBE0": 22.5, "r²SCAN": 26.8, "PBEsol": 21.1, "PBEsol on the mesh": 23.8}, "core's_part_of_a_in_HSE06_MHz": -3.19, "axial_b_MHz": {"HSE06": 4.07, "DD-PBE0": 4.05, "r²SCAN": 4.21, "PBEsol": 3.8, "PBEsol on the mesh": 3.63}, "principal_values_in_HSE06_MHz": [31.4, 19.2, 19.2], "axis_of_b_in_HSE06": "0.63 0.29 0.72"}, {"nucleus": "²⁹Si", "count": 1, "place_Å": "2.31 -0.46 -1.98", "from_the_nearest_atom_with_the_most_spin_Å": 1.95, "neighbours": "4 C at 1.89 to 1.90 Å and 1 H at 1.95 Å", "spin_on_each_atom": {"HSE06": 0.015, "DD-PBE0": 0.016, "r²SCAN": 0.014, "PBEsol": 0.019, "PBEsol on the mesh": 0.018}, "spin_in_its_sphere_in_HSE06": {"s": 0.003, "p": -0.004, "d": 0.013}, "isotropic_a_MHz": {"HSE06": -29.7, "DD-PBE0": -31.8, "r²SCAN": -30.0, "PBEsol": -35.9, "PBEsol on the mesh": -34.0}, "axial_b_MHz": {"HSE06": 0.52, "DD-PBE0": 0.38, "r²SCAN": 0.81, "PBEsol": -0.4, "PBEsol on the mesh": -0.33}, "principal_values_in_HSE06_MHz": [-30.5, -30.0, -28.7], "axis_of_b_in_HSE06": "0.67 0.35 -0.65"}], "agreement_between_methods": {"about": "Each is against HSE06. The overlap is 1 − Σ|s − s′|/Σ(|s| + |s′|) over all atoms, and is 1 where their spins are the same. The counts and the mean are over the shells above that have a principal value of 5 MHz or more in HSE06, and the mean is of the changes' sizes, in the principal value whose axis lies nearest to that of HSE06's largest.", "DD-PBE0": {"overlap_of_the_atoms'_spins": 0.98, "shells_with_the_same_sign_of_a": "8 of 8", "same_strongest_shell": true, "mean_change_in_the_largest_principal_value_percent": 7}, "r²SCAN": {"overlap_of_the_atoms'_spins": 0.97, "shells_with_the_same_sign_of_a": "8 of 8", "same_strongest_shell": true, "mean_change_in_the_largest_principal_value_percent": 11}, "PBEsol": {"overlap_of_the_atoms'_spins": 0.91, "shells_with_the_same_sign_of_a": "8 of 8", "same_strongest_shell": true, "mean_change_in_the_largest_principal_value_percent": 26}}, "host_crystal": {"space_group": "P6_3mc", "primitive_cell_Å": ["3.0779 0.0000 0.0000", "-1.5390 2.6655 0.0000", "0.0000 0.0000 10.0772"], "supercell_matrix": [[0, 4, 0], [2, -1, -1], [-5, -2, 0]], "nearest_image_Å": 12.3}, "run_times": ["a rough start in PBEsol or PBEsol+U, an HSE06 relaxation, and the couplings in HSE06 and then in the three other methods, and in PBEsol on a mesh, in VASP (162 atoms): 2,588 s on 16 vCPUs (Intel Xeon)."]}